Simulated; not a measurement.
{"material": "amorphous SiO₂/largely crystalline HfO₂ with an oxide layer of 50% Lu and 50% Mg", "family": "dipole layers between amorphous silica and largely crystalline hafnia", "design": {"dopant": "Mg", "codopant": "Lu", "share": 50}, "added_cations_1e14_per_cm2": {"Lu": 3.63, "Mg": 3.63}, "method": "Learned potentials made this structure. NEP89 quenched the two films, and PET-MAD relaxed them, and then, with every mass set to 25 u, melted the middle of the stack at 5000 K, held it at 3200 K for 4.5 ps, cooled it to 1400 K in 9 ps and then to 100 K, and relaxed it. r²SCAN at 500 eV (PAW, Γ point, dipole correction) then relaxed it for up to 12 steps, towards 0.12 eV/Å. Atoms tagged 0 stayed where the potentials put them, and those tagged 2 moved as one body. The undoped stacks' and crystalline oxides' values were calculated beforehand in the DFT code, with the same PAW files. A threshold shift is the vacuum step of a blank, which is the same stack with a layer of HfO₂, less this stack's.", "check_against_measurements": "This method missed its check: for six elements, differences between mean shifts were 0.32 V off, where 0.25 was allowed and predicting no change gives 0.44. That supports a large change's direction, and not its size. The other quantities are unchecked. No measured shift was compared for Lu.", "limits": "There is no silicon channel, gate metal or fixed charge, and the layer was put at the interface by hand. The potentials have no explicit long-range electrostatics. PET-MAD's energies favour large dipoles more than r²SCAN's do, so it probably exaggerates differences between layers. The slab's free faces can set its gap. The melt's height is fixed by an assumed volume for each oxide, which the added thickness mostly repeats.", "note": "This is one small glass. Its step scatters from glass to glass by 0.6 to 1.2 V, depending on the layer, so only the mean of many is a prediction. A state's shares are as the DFT code divides it among the atoms, and another division would give other shares.", "zero_of_the_shifts": "The blank only adds HfO₂ to HfO₂, which should shift nothing, yet its vacuum step lies 0.26 ± 0.05 V from that of the stack with no layer, for an unknown cause. So the zero of these shifts is unsure by about that much, and those from the blank were mostly more negative than the measured ones.", "threshold_shift_of_all_cells_V": {"mean": -0.289, "standard_error": 0.077, "cells": 128, "mean_from_the_stack_with_no_layer": -0.025}, "r2SCAN": {"vacuum_step_hafnia_less_silica_eV": -0.512, "slab_gap_eV": 4.43, "highest_filled_state_shares": {"O": 0.94, "Si": 0.0, "Hf": 0.04, "Mg": 0.0, "Lu": 0.02}, "lowest_empty_state_shares": {"O": 0.66, "Si": 0.15, "Hf": 0.05, "Mg": 0.13, "Lu": 0.02}, "threshold_shift_V": -1.394, "largest_force_left_eV_per_angstrom": 0.066, "dopants": {"Lu": {"effective_coordination_number": 5.53, "oxygen_bond_angstrom": 2.181, "share_of_its_oxygens_on_Si": 0.47, "share_of_its_oxygens_on_Hf": 0.71}, "Mg": {"effective_coordination_number": 4.0, "oxygen_bond_angstrom": 2.03, "share_of_its_oxygens_on_Si": 0.92, "share_of_its_oxygens_on_Hf": 0.23}}, "Si_O_Si_bridges": 38, "oxygens_on_one_Si": 20, "O_O_bonds": 0}, "structure_from_the_learned_potentials": {"cell_angstrom": [10.5, 10.5, 29.0], "elements": "O O O O O Si O Si O O O O Si O Si O Si O Si O O O O Si O Si Si Si O Si O O O Si O Si Si O Si Si O O Si O O Si O Si O O O O O O O Si Si O O O O Si O O O O O O Si O O Si O Hf O O O O Hf Hf O O Hf O O Hf O O Hf O Hf O O O O O Hf O Hf O O O O O O O Hf O O O Hf Hf Hf O O Hf O Hf Hf O O O Hf Hf Hf O O O O O O Hf Hf Hf O O Hf O O O O O O Hf O O O Mg O O O Lu Mg Mg O Lu Lu O O Mg O Lu", "tags": "000101110101011001100000000101101110000000101101110011000101111110111101122221211211221121212222121122221221211221121212221111222112111211111212111111111111111111", "positions_angstrom": [[1.98, 3.914, 8.205], [7.871, 2.614, 8.323], [5.545, 5.747, 6.827], [5.071, 8.086, 10.66], [4.013, 0.08, 6.247], [9.813, 0.661, 11.359], [4.04, 7.362, 12.785], [1.598, 2.035, 14.585], [9.98, 6.447, 5.445], [8.412, 4.302, 10.485], [4.756, 4.007, 8.595], [8.885, 0.751, 15.664], [0.583, 4.335, 8.935], [7.245, 9.362, 10.094], [3.669, 8.791, 15.989], [0.914, 9.46, 9.185], [7.845, 2.907, 6.708], [9.262, 5.64, 12.544], [1.94, 0.112, 9.858], [8.814, 4.104, 6.187], [8.344, 1.584, 5.873], [6.611, 7.559, 8.504], [1.002, 4.284, 5.791], [5.262, 9.753, 6.863], [1.362, 9.98, 6.671], [8.335, 0.04, 6.395], [10.143, 5.045, 6.286], [9.743, 0.276, 14.383], [5.351, 8.254, 6.24], [7.088, 4.762, 15.475], [0.844, 0.595, 14.735], [2.798, 0.661, 8.499], [1.946, 2.494, 16.094], [8.323, 8.537, 11.048], [5.096, 0.552, 12.886], [9.176, 7.733, 6.084], [5.084, 4.227, 7.025], [10.095, 8.07, 7.38], [2.203, 3.553, 6.617], [0.196, 9.522, 7.736], [6.27, 3.27, 6.457], [4.989, 9.603, 8.45], [4.454, 0.783, 14.362], [9.394, 0.018, 7.65], [8.69, 1.63, 10.658], [4.501, 4.014, 10.216], [2.123, 1.965, 6.312], [4.858, 6.694, 11.514], [9.535, 0.963, 12.93], [5.717, 3.258, 11.009], [6.756, 10.362, 6.734], [8.835, 9.25, 5.466], [5.976, 5.89, 12.355], [3.914, 9.744, 14.619], [10.26, 2.956, 9.107], [2.582, 0.539, 6.899], [6.294, 7.138, 6.957], [3.154, 10.389, 10.934], [7.734, 7.048, 6.276], [6.959, 3.792, 14.216], [8.9, 7.095, 10.405], [9.413, 5.628, 10.958], [5.544, 4.948, 16.181], [1.058, 3.117, 13.576], [0.813, 0.958, 10.749], [10.331, 5.324, 7.888], [3.25, 3.204, 10.925], [4.174, 5.606, 10.544], [8.745, 2.877, 9.651], [7.016, 6.281, 14.768], [3.7, 4.014, 6.209], [5.953, 8.702, 9.418], [7.06, 2.136, 17.872], [1.83, 7.293, 22.027], [5.328, 0.61, 23.555], [0.08, 0.924, 21.728], [5.327, 3.417, 23.493], [8.665, 4.77, 19.33], [8.831, 2.043, 22.022], [5.441, 0.847, 17.96], [4.743, 7.55, 15.813], [1.828, 0.61, 23.55], [3.594, 3.546, 19.42], [5.086, 1.442, 15.692], [5.331, 8.67, 23.501], [5.331, 7.294, 22.031], [7.029, 10.044, 17.649], [1.924, 10.027, 19.375], [3.581, 9.959, 23.126], [1.833, 7.546, 19.973], [0.082, 9.961, 23.124], [2.209, 8.184, 15.815], [3.579, 0.925, 21.735], [8.83, 5.858, 23.552], [5.325, 5.857, 23.554], [7.084, 8.702, 21.549], [5.006, 6.196, 14.302], [0.08, 6.177, 21.732], [8.772, 0.85, 17.722], [7.067, 7.153, 17.901], [1.828, 5.857, 23.548], [3.579, 6.177, 21.732], [1.826, 3.417, 23.487], [7.079, 6.178, 21.739], [3.356, 4.837, 17.69], [3.573, 3.447, 21.537], [0.077, 4.706, 23.117], [8.822, 10.074, 19.419], [0.079, 8.697, 21.546], [10.32, 2.211, 17.956], [10.472, 3.608, 19.393], [3.576, 4.707, 23.118], [5.328, 2.043, 22.025], [5.484, 4.732, 19.176], [3.511, 7.364, 18.091], [7.081, 9.96, 23.13], [5.339, 2.259, 19.892], [1.828, 2.042, 22.019], [7.129, 8.756, 19.316], [1.833, 8.668, 23.496], [8.828, 3.419, 23.491], [0.075, 3.448, 21.534], [1.837, 6.138, 18.44], [5.222, 6.29, 17.954], [0.076, 8.98, 19.438], [0.054, 10.127, 17.575], [7.078, 3.451, 21.54], [7.08, 0.928, 21.741], [8.831, 8.669, 23.504], [9.42, 6.986, 15.934], [5.275, 10.058, 19.509], [7.078, 4.708, 23.123], [7.132, 3.442, 19.45], [3.588, 8.886, 19.441], [8.857, 7.559, 19.788], [8.834, 0.611, 23.552], [9.007, 6.198, 17.792], [1.834, 2.318, 19.772], [5.364, 7.506, 19.82], [9.554, 9.588, 11.117], [8.794, 2.294, 19.946], [3.588, 8.701, 21.545], [0.253, 7.533, 18.02], [8.831, 7.296, 22.032], [0.242, 5.005, 17.878], [8.108, 4.684, 16.686], [9.724, 9.152, 14.278], [4.372, 1.605, 11.412], [3.892, 9.825, 17.27], [7.642, 8.271, 12.454], [1.889, 4.785, 19.847], [1.691, 1.17, 17.923], [7.025, 4.156, 12.281], [2.587, 3.837, 12.716], [3.778, 2.163, 17.909], [3.901, 3.41, 16.016], [0.246, 8.606, 16.1], [3.182, 1.799, 13.968], [0.402, 5.17, 10.35], [4.104, 9.337, 12.364], [3.729, 4.694, 14.144], [8.712, 7.202, 13.904]]}, "structure_after_r2SCAN": {"cell_angstrom": [10.5, 10.5, 29.0], "elements": "O O O O O Si O Si O O O O Si O Si O Si O Si O O O O Si O Si Si Si O Si O O O Si O Si Si O Si Si O O Si O O Si O Si O O O O O O O Si Si O O O O Si O O O O O O Si O O Si O Hf O O O O Hf Hf O O Hf O O Hf O O Hf O Hf O O O O O Hf O Hf O O O O O O O Hf O O O Hf Hf Hf O O Hf O Hf Hf O O O Hf Hf Hf O O O O O O Hf Hf Hf O O Hf O O O O O O Hf O O O Mg O O O Lu Mg Mg O Lu Lu O O Mg O Lu", "tags": "000101110101011001100000000101101110000000101101110011000101111110111101122221211211221121212222121122221221211221121212221111222112111211111212111111111111111111", "positions_angstrom": [[1.98, 3.914, 8.205], [7.871, 2.614, 8.323], [5.545, 5.747, 6.827], [5.048, 7.996, 10.577], [4.013, 0.08, 6.247], [9.825, 0.651, 11.301], [4.141, 7.203, 12.716], [1.913, 1.826, 14.281], [9.98, 6.447, 5.445], [8.444, 4.311, 10.47], [4.756, 4.007, 8.595], [9.218, 0.614, 15.546], [0.583, 4.335, 8.935], [7.227, 9.371, 10.071], [3.962, 8.575, 15.696], [0.914, 9.46, 9.185], [7.845, 2.907, 6.708], [9.507, 5.675, 12.481], [1.94, 0.098, 9.845], [8.814, 4.104, 6.187], [8.344, 1.584, 5.873], [6.611, 7.559, 8.504], [1.002, 4.284, 5.791], [5.262, 9.753, 6.863], [1.362, 9.98, 6.671], [8.335, 0.04, 6.395], [10.143, 5.045, 6.286], [9.993, 0.154, 14.236], [5.351, 8.254, 6.24], [7.353, 4.505, 15.212], [1.137, 0.394, 14.406], [2.798, 0.661, 8.499], [2.324, 2.204, 15.789], [8.315, 8.535, 10.998], [5.356, 0.312, 12.582], [9.176, 7.733, 6.084], [5.084, 4.227, 7.025], [10.095, 8.07, 7.38], [2.203, 3.553, 6.617], [0.196, 9.522, 7.736], [6.27, 3.27, 6.457], [4.989, 9.603, 8.45], [4.774, 0.552, 14.067], [9.394, 0.018, 7.65], [8.68, 1.638, 10.651], [4.443, 3.911, 10.182], [2.123, 1.965, 6.312], [4.898, 6.58, 11.409], [9.615, 0.927, 12.871], [5.647, 3.146, 10.958], [6.756, 10.362, 6.734], [8.835, 9.25, 5.466], [6.102, 5.777, 12.121], [4.136, 9.562, 14.35], [10.26, 2.956, 9.107], [2.582, 0.539, 6.899], [6.294, 7.138, 6.957], [3.116, 10.299, 10.922], [7.734, 7.048, 6.276], [7.099, 3.529, 13.975], [8.896, 7.091, 10.341], [9.462, 5.654, 10.905], [5.831, 4.714, 15.941], [1.297, 2.937, 13.361], [0.809, 0.972, 10.682], [10.331, 5.324, 7.888], [3.172, 3.117, 10.824], [4.078, 5.495, 10.552], [8.753, 2.874, 9.642], [7.253, 6.009, 14.505], [3.7, 4.014, 6.209], [5.948, 8.701, 9.402], [7.398, 1.851, 17.548], [2.199, 6.88, 21.681], [5.697, 0.197, 23.209], [0.449, 0.51, 21.382], [5.696, 3.004, 23.146], [9.036, 4.402, 19.029], [9.2, 1.63, 21.676], [5.802, 0.554, 17.7], [5.116, 7.429, 15.53], [2.197, 0.197, 23.204], [3.94, 3.201, 19.1], [5.425, 1.19, 15.382], [5.7, 8.257, 23.155], [5.7, 6.881, 21.685], [7.408, 9.761, 17.401], [2.274, 9.672, 19.1], [3.95, 9.546, 22.78], [2.198, 7.164, 19.638], [0.451, 9.548, 22.778], [2.541, 7.892, 15.486], [3.948, 0.511, 21.388], [9.199, 5.445, 23.206], [5.694, 5.443, 23.208], [7.453, 8.289, 21.203], [5.237, 6.008, 14.114], [0.449, 5.763, 21.386], [9.145, 0.594, 17.596], [7.389, 6.844, 17.605], [2.197, 5.444, 23.202], [3.948, 5.764, 21.386], [2.195, 3.004, 23.141], [7.448, 5.765, 21.393], [3.71, 4.516, 17.401], [3.942, 3.034, 21.191], [0.446, 4.293, 22.771], [9.19, 9.684, 19.179], [0.448, 8.284, 21.2], [10.757, 1.906, 17.641], [10.854, 3.283, 19.056], [3.945, 4.294, 22.772], [5.698, 1.63, 21.679], [5.828, 4.373, 18.897], [3.86, 7.054, 17.748], [7.45, 9.547, 22.784], [5.711, 1.856, 19.544], [2.198, 1.629, 21.673], [7.481, 8.425, 18.996], [2.202, 8.255, 23.15], [9.197, 3.006, 23.145], [0.444, 3.035, 21.188], [2.188, 5.795, 18.098], [5.564, 5.969, 17.721], [0.455, 8.62, 19.125], [0.404, 9.821, 17.315], [7.447, 3.038, 21.193], [7.449, 0.515, 21.395], [9.2, 8.256, 23.158], [9.653, 6.805, 15.705], [5.626, 9.672, 19.184], [7.447, 4.295, 22.777], [7.486, 3.123, 19.12], [3.929, 8.538, 19.13], [9.233, 7.161, 19.42], [9.204, 0.198, 23.206], [9.352, 5.906, 17.517], [2.229, 1.94, 19.452], [5.7, 7.129, 19.515], [9.543, 9.584, 11.038], [9.138, 1.876, 19.55], [3.957, 8.288, 21.199], [0.653, 7.215, 17.677], [9.2, 6.883, 21.686], [0.571, 4.7, 17.555], [8.395, 4.418, 16.4], [9.955, 9.034, 14.076], [4.245, 1.531, 11.485], [4.13, 9.596, 16.984], [7.63, 8.23, 12.39], [2.222, 4.42, 19.504], [2.1, 0.812, 17.597], [7.033, 3.963, 12.092], [2.596, 3.999, 12.531], [4.149, 1.864, 17.583], [4.262, 3.132, 15.707], [0.583, 8.35, 15.809], [3.49, 1.572, 13.62], [0.453, 5.19, 10.318], [4.179, 9.173, 12.212], [3.914, 4.535, 13.953], [8.831, 7.178, 13.776]]}, "run_times": ["melt and quench of 2 cells with the learned potential PET-MAD, 64 runs (162 atoms): 2,270 to 4,951 s each on 4 vCPUs (AMD EPYC, Intel Xeon).", "r²SCAN relaxation, 128 runs (162 atoms): 87 to 965 s each on 16 vCPUs (AMD EPYC, Intel Xeon).", "HSE06 single point, 4 runs (162 atoms): 624 to 1,263 s each on 16 vCPUs (AMD EPYC, Intel Xeon)."]}